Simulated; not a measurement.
{"formula": "Ag2Hf(PO4)2", "space_group": "P-3", "property": "refractive index and optical absorption", "method": {"name": "r²SCAN by independent particles, moved to HSE06's gap, without excitons, local fields, phonons or spin–orbit coupling", "program": "dft", "known_error": "In our tests on 54 crystals with direct gaps over 1.2 eV, it missed the refractive index measured below the gap by 3% on average, while Abbe numbers were about a quarter too high, and absorption near the edge was often only half the measured."}, "notes": ["The remaining notes are on the crystal's structure and ground state.", "r²SCAN puts Cu's and Ag's filled d levels too high, so such a compound's gap is typically 0.8 to 1.5 eV too narrow, and can close."], "values": {"refractive_index_at_long_wavelengths": 1.73, "electronic_permittivity": 2.99, "refractive_index_at_589_nm": 1.75, "refractive_index_at_589_nm_by_polarisation": {"across c": 1.75, "along c": 1.76}, "birefringence_at_long_wavelengths": 0.009, "birefringence_at_589_nm": 0.01, "abbe_number": 51, "onset_of_direct_absorption_at_1_per_μm_eV": 5.21, "onset_above_band_gap_eV": 0.47, "onset_of_direct_absorption_at_10_per_μm_eV": 6.37, "direct_absorption_at_589_nm_per_μm": 0, "efficiency_of_an_ideal_solar_cell_0.5_μm_thick_by_direct_absorption_percent": 0.0}, "structure": {"cell": {"a": 5.025, "c": 8.416}, "sites": [["Ag", "2d", "1/3", "2/3", 0.3482], ["Hf", "1a", 0, 0, 0], ["P", "2d", "1/3", "2/3", 0.7901], ["O", "2d", "1/3", "2/3", 0.6119], ["O", "6g", 0.0652, 0.3614, 0.8556]], "relaxed_in": "r²SCAN", "starting_structure": "a calculated one, made by putting other elements into a structure from the Materials Project or the Crystallography Open Database and relaxing it with the learned potential PET-OMat"}, "ground_state": {"method": "r²SCAN", "program": "dft", "energy_above_hull_meV_per_atom": 51, "magnetic_order": "none"}, "notes_on_the_results": {"notes": ["Every transition is moved up by 1.35 eV, which makes the least direct gap 4.83 eV, as in HSE06. The band gap in HSE06 is 4.74 eV, and without phonons nothing is absorbed between the two.", "The transition across r²SCAN's least direct gap, at Γ, is forbidden or nearly so: its Kane energy 2|p|²/m is under 0.01 eV. The first transition at that point whose mean Kane energy is 1 eV or more lies 2.50 eV higher.", "Direct absorption that is under 1 per μm, but can still matter in a thick piece, begins at the least direct gap of 4.83 eV.", "The polarisations' onsets lie close together: their spread, from where one reaches 1 per μm to where all do, is 0.03 eV.", "Up to 12 eV, the mean ε₂, smoothed, has peaks of 1.9 at 7.0 eV and 3.1 at 10.0 eV.", "Spin–orbit coupling, which is left out, narrows the band gap by 0.06 eV, but hardly changes the least direct one.", "The onsets share the error of HSE06's gap. In our tests on crystals other than halides to which it gave 4 to 6 eV, HSE06 missed 14 measured band gaps by 0.4 eV on average, nearly always too narrow, and 28 edges of absorption by as much, either way."]}, "run_times": {"this_property": ["HSE06 single point with band energies (13 atoms, 36 k-points, bands at 3 k-points): 17 s on 16 vCPUs (AMD EPYC).", "r²SCAN single point with independent-particle optics, 2 runs (13 atoms, 150 k-points): 17 s (1 k-point for the optics, 26 empty bands) and 10 min (45 empty bands) on 4 vCPUs (AMD EPYC).", "Together these used 46 vCPU-minutes."]}}